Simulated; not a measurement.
{"material": "amorphous SiO₂/largely crystalline HfO₂ with an oxide layer of 75% Ti and 25% Mo", "family": "dipole layers between amorphous silica and largely crystalline hafnia", "design": {"dopant": "Ti", "codopant": "Mo", "share": 25}, "added_cations_1e14_per_cm2": {"Mo": 1.81, "Ti": 5.44}, "method": "Learned potentials made this structure. NEP89 quenched the two films, and PET-MAD relaxed them, and then, with every mass set to 25 u, melted the middle of the stack at 5000 K, held it at 3200 K for 4.5 ps, cooled it to 1400 K in 9 ps and then to 100 K, and relaxed it. r²SCAN at 500 eV (PAW, Γ point, dipole correction) then relaxed it for up to 12 steps, towards 0.12 eV/Å. Atoms tagged 0 stayed where the potentials put them, and those tagged 2 moved as one body. The undoped stacks' and crystalline oxides' values were calculated beforehand in the DFT code, with the same PAW files. A threshold shift is the vacuum step of a blank, which is the same stack with a layer of HfO₂, less this stack's.", "check_against_measurements": "This method missed its check: for six elements, differences between mean shifts were 0.32 V off, where 0.25 was allowed and predicting no change gives 0.44. That supports a large change's direction, and not its size. The other quantities are unchecked. No measured shift was compared for Mo. Measured with Ti alone, in other stacks: about +0.25 V for 1 nm of its oxide (Maeng et al., Applied Physics Letters 96, 082905, 2010).", "limits": "There is no silicon channel, gate metal or fixed charge, and the layer was put at the interface by hand. The potentials have no explicit long-range electrostatics. PET-MAD's energies favour large dipoles more than r²SCAN's do, so it probably exaggerates differences between layers. The slab's free faces can set its gap. The melt's height is fixed by an assumed volume for each oxide, which the added thickness mostly repeats.", "note": "This is one small glass. Its step scatters from glass to glass by 0.6 to 1.2 V, depending on the layer, so only the mean of many is a prediction. A state's shares are as the DFT code divides it among the atoms, and another division would give other shares.", "zero_of_the_shifts": "The blank only adds HfO₂ to HfO₂, which should shift nothing, yet its vacuum step lies 0.26 ± 0.05 V from that of the stack with no layer, for an unknown cause. So the zero of these shifts is unsure by about that much, and those from the blank were mostly more negative than the measured ones. This layer's mean shift is negative from the blank and positive from the stack with no layer, so the calculation doesn't show which way it moves a threshold.", "threshold_shift_of_all_cells_V": {"mean": -0.128, "standard_error": 0.061, "cells": 125, "mean_from_the_stack_with_no_layer": 0.131}, "r2SCAN": {"vacuum_step_hafnia_less_silica_eV": -1.905, "slab_gap_eV": 3.031, "highest_filled_state_shares": {"Si": 0.02, "O": 0.97, "Hf": 0.0, "Ti": 0.0, "Mo": 0.01}, "lowest_empty_state_shares": {"Si": 0.02, "O": 0.3, "Hf": 0.0, "Ti": 0.31, "Mo": 0.38}, "threshold_shift_V": -0.237, "largest_force_left_eV_per_angstrom": 0.09, "dopants": {"Mo": {"effective_coordination_number": 4.3, "oxygen_bond_angstrom": 1.808, "share_of_its_oxygens_on_Si": 0.44, "share_of_its_oxygens_on_Hf": 0.11}, "Ti": {"effective_coordination_number": 4.56, "oxygen_bond_angstrom": 1.881, "share_of_its_oxygens_on_Si": 0.24, "share_of_its_oxygens_on_Hf": 0.43}}, "Si_O_Si_bridges": 41, "oxygens_on_one_Si": 14, "O_O_bonds": 0}, "structure_from_the_learned_potentials": {"cell_angstrom": [10.5, 10.5, 30.0], "elements": "Si Si O O O Si O Si Si O O Si O O Si O O O O O O Si O O Si Si Si Si O O O Si O O O O Si O Si O O O O O Si O O O Si O O Si O Si O O Si O O O Si O Si O O O O O Si O Si O Hf O Hf O O O O O O O O O Hf Hf Hf Hf O O O O O O O Hf Hf Hf O O O O O Hf Hf O O O O Hf O Hf O O O Hf O Hf Hf O Hf O O Hf O O O O Hf Hf Hf O Hf O O O O O Hf O Hf O O O Ti O Mo Ti Ti Ti O O O O O O O Mo O O O O O O O O O Ti O Ti", "tags": "11010011101110000100101101000010011000100000001101111100010111110011101111111111112121212122211211222122222122221212212212121221212111212111122211111111111111111111111111", "positions_angstrom": [[9.139, 6.678, 12.285], [5.75, 7.546, 9.808], [6.332, 1.3, 5.483], [7.041, 6.857, 15.912], [5.314, 8.679, 8.69], [4.929, 1.329, 6.336], [9.734, 1.248, 13.61], [8.713, 4.498, 10.619], [4.112, 6.556, 14.308], [9.841, 3.925, 7.21], [8.089, 5.754, 11.425], [2.164, 8.924, 13.673], [1.117, 3.531, 11.645], [1.359, 10.039, 5.729], [8.41, 9.022, 7.677], [3.289, 8.158, 5.91], [5.456, 6.79, 6.706], [10.14, 5.105, 10.121], [3.045, 9.826, 7.922], [9.927, 9.384, 7.248], [4.528, 6.601, 10.305], [8.284, 3.799, 7.671], [2.044, 1.208, 10.508], [3.651, 1.09, 12.519], [10.483, 0.13, 6.374], [0.488, 8.224, 16.024], [7.74, 1.018, 6.257], [6.879, 6.454, 7.4], [4.402, 2.863, 6.416], [0.426, 1.409, 7.245], [2.144, 9.52, 12.141], [3.821, 6.833, 6.689], [3.861, 0.31, 5.646], [5.641, 6.302, 13.754], [3.215, 5.201, 14.185], [8.003, 7.577, 7.072], [0.567, 2.962, 7.636], [3.082, 6.84, 8.167], [0.823, 2.237, 10.657], [7.867, 2.301, 7.244], [8.279, 9.181, 9.269], [9.19, 0.723, 5.503], [6.716, 6.516, 9.02], [3.444, 5.372, 6.062], [4.472, 10.071, 8.696], [1.948, 3.514, 7.062], [8.675, 3.328, 11.748], [4.114, 10.261, 10.276], [2.856, 9.693, 6.292], [10.444, 6.725, 16.266], [6.206, 3.928, 17.019], [3.428, 5.822, 9.385], [6.554, 8.273, 11.004], [7.629, 3.796, 16.292], [8.104, 3.951, 9.263], [0.556, 2.949, 9.254], [3.469, 4.04, 7.012], [3.299, 7.756, 13.6], [7.447, 10.14, 7.039], [7.166, 1.846, 13.386], [7.093, 6.08, 14.451], [3.498, 10.449, 18.12], [0.863, 5.081, 11.176], [0.177, 6.046, 12.349], [3.98, 4.497, 8.517], [5.157, 0.792, 7.87], [2.201, 5.583, 10.412], [7.917, 10.454, 11.606], [2.98, 0.215, 11.355], [7.414, 4.981, 6.976], [8.006, 9.021, 10.86], [9.16, 8.141, 11.591], [9.637, 3.899, 19.054], [3.044, 1.614, 16.043], [9.696, 9.274, 19.181], [4.263, 5.391, 18.655], [8.34, 7.851, 18.724], [4.197, 2.803, 18.947], [8.531, 0.399, 18.33], [8.802, 4.641, 17.18], [5.943, 5.325, 20.656], [5.977, 8.818, 17.408], [2.451, 9.601, 24.509], [5.929, 7.891, 20.848], [2.449, 2.917, 22.983], [8.631, 6.761, 17.1], [5.949, 8.166, 22.989], [7.54, 6.736, 20.367], [4.199, 6.762, 22.503], [5.966, 2.583, 20.861], [9.451, 9.597, 24.514], [7.699, 9.284, 22.696], [2.449, 1.541, 24.456], [0.721, 5.196, 18.795], [9.471, 7.942, 20.886], [4.201, 0.251, 24.08], [0.663, 6.508, 20.395], [5.245, 6.982, 17.475], [2.45, 6.791, 24.458], [0.7, 9.284, 22.693], [0.702, 6.763, 22.502], [5.898, 1.1, 16.748], [0.699, 4.034, 22.69], [5.95, 2.918, 22.983], [7.701, 0.25, 24.082], [2.447, 4.349, 24.51], [7.698, 6.764, 22.502], [2.476, 7.943, 20.876], [4.198, 1.513, 22.499], [7.7, 5.501, 24.082], [0.702, 1.512, 22.498], [9.45, 2.916, 22.983], [2.583, 4.137, 16.885], [5.951, 4.345, 24.512], [10.045, 1.334, 11.016], [4.199, 5.501, 24.084], [7.701, 1.512, 22.499], [7.77, 1.415, 20.273], [0.7, 5.5, 24.081], [9.45, 6.788, 24.456], [0.807, 1.296, 20.367], [4.2, 4.035, 22.695], [2.628, 0.058, 20.558], [9.45, 8.166, 22.987], [9.48, 0.174, 20.629], [4.203, 9.287, 22.692], [9.45, 1.536, 24.452], [9.542, 2.668, 20.781], [2.451, 8.167, 22.986], [4.204, 1.414, 20.405], [0.701, 0.251, 24.079], [2.576, 10.167, 14.676], [4.214, 6.599, 20.439], [1.532, 3.083, 14.456], [5.949, 9.595, 24.517], [0.79, 2.67, 18.841], [9.45, 4.347, 24.51], [2.446, 2.656, 20.799], [5.882, 4.026, 19.049], [3.913, 7.904, 18.834], [2.462, 4.05, 18.987], [5.951, 1.535, 24.45], [7.7, 4.035, 22.693], [5.947, 6.786, 24.458], [2.423, 9.093, 19.277], [0.818, 7.973, 19.05], [8.661, 1.529, 12.357], [2.048, 0.238, 16.642], [9.115, 0.529, 16.572], [5.384, 10.396, 17.904], [1.823, 8.819, 16.756], [5.364, 0.027, 14.406], [9.24, 5.434, 20.289], [7.496, 4.546, 14.832], [4.453, 2.825, 14.512], [2.489, 5.403, 20.546], [5.926, 0.38, 19.66], [2.926, 3.644, 15.195], [7.733, 3.008, 19.036], [8.178, 2.264, 16.074], [9.692, 9.001, 16.794], [0.379, 0.866, 16.329], [8.017, 10.304, 15.303], [4.197, 6.829, 15.884], [6.848, 6.015, 18.456], [8.378, 6.759, 13.723], [0.776, 8.417, 14.397], [3.91, 1.016, 14.292], [0.935, 10.416, 18.795], [6.762, 1.017, 15.05]]}, "structure_after_r2SCAN": {"cell_angstrom": [10.5, 10.5, 30.0], "elements": "Si Si O O O Si O Si Si O O Si O O Si O O O O O O Si O O Si Si Si Si O O O Si O O O O Si O Si O O O O O Si O O O Si O O Si O Si O O Si O O O Si O Si O O O O O Si O Si O Hf O Hf O O O O O O O O O Hf Hf Hf Hf O O O O O O O Hf Hf Hf O O O O O Hf Hf O O O O Hf O Hf O O O Hf O Hf Hf O Hf O O Hf O O O O Hf Hf Hf O Hf O O O O O Hf O Hf O O O Ti O Mo Ti Ti Ti O O O O O O O Mo O O O O O O O O O Ti O Ti", "tags": "11010011101110000100101101000010011000100000001101111100010111110011101111111111112121212122211211222122222122221212212212121221212111212111122211111111111111111111111111", "positions_angstrom": [[9.29, 6.71, 12.23], [5.772, 7.563, 9.812], [6.332, 1.3, 5.483], [7.626, 7.012, 16.05], [5.314, 8.679, 8.69], [4.929, 1.329, 6.336], [10.061, 1.184, 13.519], [8.766, 4.477, 10.613], [4.59, 6.837, 14.529], [9.841, 3.925, 7.21], [8.198, 5.714, 11.509], [2.662, 9.174, 13.801], [1.139, 3.553, 11.652], [1.359, 10.039, 5.729], [8.41, 9.022, 7.677], [3.289, 8.158, 5.91], [5.456, 6.79, 6.706], [10.178, 5.114, 10.102], [3.045, 9.826, 7.922], [9.927, 9.384, 7.248], [4.548, 6.621, 10.308], [8.284, 3.799, 7.671], [2.258, 1.374, 10.644], [4.11, 1.214, 12.519], [10.483, 0.13, 6.374], [1.106, 8.451, 16.154], [7.74, 1.018, 6.257], [6.879, 6.454, 7.4], [4.402, 2.863, 6.416], [0.426, 1.409, 7.245], [2.491, 9.706, 12.272], [3.821, 6.833, 6.689], [3.861, 0.31, 5.646], [6.08, 6.42, 13.981], [3.614, 5.54, 14.473], [8.003, 7.577, 7.072], [0.567, 2.962, 7.636], [3.082, 6.84, 8.167], [0.926, 2.263, 10.651], [7.867, 2.301, 7.244], [8.279, 9.181, 9.269], [9.19, 0.723, 5.503], [6.716, 6.516, 9.02], [3.444, 5.372, 6.062], [4.472, 10.071, 8.696], [1.948, 3.514, 7.062], [8.802, 3.257, 11.678], [4.237, 10.341, 10.268], [2.856, 9.693, 6.292], [11.088, 6.954, 16.454], [6.935, 4.191, 17.2], [3.467, 5.831, 9.374], [6.589, 8.287, 11.013], [8.334, 4.029, 16.427], [8.104, 3.951, 9.263], [0.556, 2.949, 9.254], [3.469, 4.04, 7.012], [3.854, 8.059, 13.769], [7.447, 10.14, 7.039], [7.558, 1.963, 13.544], [7.568, 6.224, 14.595], [4.206, 10.642, 18.134], [0.918, 5.089, 11.142], [0.316, 6.098, 12.296], [3.98, 4.497, 8.517], [5.157, 0.792, 7.87], [2.252, 5.563, 10.388], [8.019, 10.447, 11.653], [3.258, 0.393, 11.427], [7.414, 4.981, 6.976], [8.044, 9.028, 10.854], [9.241, 8.134, 11.476], [10.436, 4.211, 19.169], [3.618, 1.889, 16.118], [10.485, 9.566, 19.318], [5.064, 5.701, 18.82], [9.135, 8.125, 18.892], [5.0, 3.116, 19.121], [9.252, 0.661, 18.491], [9.518, 4.889, 17.278], [6.756, 5.643, 20.812], [6.792, 9.036, 17.549], [3.291, 9.921, 24.654], [6.756, 8.22, 20.992], [3.289, 3.236, 23.128], [9.255, 7.047, 17.236], [6.788, 8.485, 23.134], [8.343, 7.031, 20.516], [5.039, 7.082, 22.648], [6.803, 2.889, 21.004], [10.29, 9.917, 24.659], [8.538, 9.604, 22.841], [3.288, 1.86, 24.601], [1.529, 5.503, 18.968], [10.312, 8.258, 21.03], [5.041, 0.571, 24.226], [1.469, 6.826, 20.538], [5.965, 7.228, 17.582], [3.289, 7.111, 24.604], [1.539, 9.604, 22.838], [1.542, 7.083, 22.647], [6.537, 1.353, 16.977], [1.539, 4.354, 22.836], [6.789, 3.237, 23.129], [8.54, 0.57, 24.227], [3.287, 4.669, 24.655], [8.537, 7.084, 22.648], [3.303, 8.281, 21.022], [5.038, 1.833, 22.645], [8.54, 5.82, 24.227], [1.542, 1.832, 22.643], [10.289, 3.236, 23.128], [3.323, 4.392, 17.083], [6.79, 4.665, 24.658], [10.2, 1.266, 10.954], [5.039, 5.82, 24.229], [8.54, 1.832, 22.644], [8.574, 1.704, 20.398], [1.54, 5.82, 24.226], [10.29, 7.107, 24.601], [1.61, 1.613, 20.497], [5.04, 4.355, 22.84], [3.451, 0.391, 20.641], [10.289, 8.486, 23.132], [10.297, 0.483, 20.759], [5.042, 9.607, 22.837], [10.289, 1.856, 24.597], [10.361, 2.981, 20.906], [3.29, 8.487, 23.131], [5.028, 1.744, 20.577], [1.54, 0.571, 24.224], [3.058, 10.468, 14.745], [5.028, 6.929, 20.588], [1.913, 3.409, 14.75], [6.789, 9.914, 24.663], [1.594, 2.976, 18.982], [10.29, 4.667, 24.656], [3.255, 2.975, 20.959], [6.689, 4.316, 19.212], [4.723, 8.229, 18.979], [3.267, 4.36, 19.164], [6.79, 1.855, 24.596], [8.54, 4.355, 22.838], [6.786, 7.106, 24.604], [3.22, 9.404, 19.403], [1.634, 8.283, 19.188], [8.895, 1.478, 12.348], [2.668, 0.479, 16.747], [9.724, 0.754, 16.694], [6.091, 10.577, 18.078], [2.447, 9.075, 16.828], [5.816, 0.307, 14.647], [10.03, 5.741, 20.407], [8.085, 4.722, 14.955], [4.836, 3.139, 14.462], [3.306, 5.738, 20.707], [6.662, 0.663, 19.81], [3.397, 3.906, 15.356], [8.541, 3.288, 19.174], [8.814, 2.476, 16.197], [10.323, 9.244, 16.917], [0.979, 1.093, 16.446], [8.554, 10.502, 15.487], [4.772, 7.193, 16.085], [7.628, 6.309, 18.599], [8.716, 6.933, 13.726], [1.307, 8.624, 14.53], [4.397, 1.303, 14.308], [1.709, 10.724, 18.903], [7.296, 1.213, 15.239]]}, "run_times": ["melt and quench of 2 cells with the learned potential PET-MAD, 64 runs (170 atoms): 2,052 to 5,872 s each on 4 vCPUs (AMD EPYC, Intel Xeon).", "r²SCAN relaxation, 127 runs (170 atoms): 117 to 719 s each on 16 vCPUs (AMD EPYC, Intel Xeon).", "HSE06 single point, 4 runs (170 atoms): 478 to 1,026 s each on 16 vCPUs (AMD EPYC, Intel Xeon)."]}